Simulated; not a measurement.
{"formula": "Ba2Fe(HP2O7)(P2O7)", "space_group": "P1", "property": "refractive index and optical absorption", "method": {"name": "r²SCAN+U by independent particles, moved to HSE06's gap, without excitons, local fields, phonons or spin–orbit coupling", "program": "dft", "known_error": "We have no test on magnets, and in our tests on 54 other crystals with direct gaps over 1.2 eV, it missed the refractive index measured below the gap by 3% on average."}, "notes": ["In a magnet one shift for all transitions is crude, and those within an ion's own shell, which colour many such crystals, are missing.", "The onsets share the error of HSE06's gap. In our tests on 44 magnetic insulators of 3d metals, HSE06 missed the measured gap, mostly an edge of absorption, by 0.7 eV on average, and was usually too wide.", "Coordinates of k are in the reciprocal axes of the conventional cell.", "The remaining notes are on the crystal's structure and ground state.", "In our tests on oxides, the gap in r²SCAN with a U missed measured ones by 0.5 eV on average, and was about as often too wide as too narrow.", "r²SCAN+U can choose the wrong magnetic order, or give one to a crystal that really has none."], "caution": "The crystal's structure or ground state is in some doubt; see the notes after the results.", "values": {"refractive_index_at_long_wavelengths": 1.69, "electronic_permittivity": 2.87, "refractive_index_at_589_nm": 1.72, "refractive_index_at_589_nm_by_polarisation": {"at 38° from b": 1.69, "at 35° from c": 1.72, "at 48° from a": 1.73}, "birefringence_at_long_wavelengths": 0.032, "birefringence_at_589_nm": 0.034, "abbe_number": 43, "onset_of_direct_absorption_at_1_per_μm_eV": 4.18, "onset_above_band_gap_eV": 0.16, "onset_of_direct_absorption_at_10_per_μm_eV": 4.26, "direct_absorption_at_589_nm_per_μm": 0, "efficiency_of_an_ideal_solar_cell_0.5_μm_thick_by_direct_absorption_percent": 0.0}, "structure": {"cell": {"a": 4.843, "b": 7.591, "c": 8.648, "alpha": 108.15, "beta": 97.32, "gamma": 105.78}, "sites": [["Ba", "1a", 0, 0, 0], ["Ba", "1a", 0.2981, 0.9473, 0.4812], ["Fe", "1a", 0.1435, 0.4686, 0.7335], ["H", "1a", 0.1795, 0.4936, 0.2275], ["P", "1a", 0.5316, 0.6401, 0.1096], ["P", "1a", 0.599, 0.283, 0.8776], ["P", "1a", 0.6937, 0.6537, 0.5942], ["P", "1a", 0.7669, 0.2935, 0.3585], ["O", "1a", 0.3137, 0.6248, 0.2269], ["O", "1a", 0.3702, 0.6024, 0.6014], ["O", "1a", 0.4083, 0.3064, 0.7353], ["O", "1a", 0.4058, 0.6762, 0.9562], ["O", "1a", 0.4704, 0.1371, 0.2709], ["O", "1a", 0.4876, 0.0778, 0.8786], ["O", "1a", 0.5587, 0.4248, 0.05], ["O", "1a", 0.7249, 0.5082, 0.4232], ["O", "1a", 0.8043, 0.8583, 0.5908], ["O", "1a", 0.8211, 0.7954, 0.2052], ["O", "1a", 0.8873, 0.2615, 0.5181], ["O", "1a", 0.8855, 0.634, 0.739], ["O", "1a", 0.9239, 0.3408, 0.8756], ["O", "1a", 0.9796, 0.3128, 0.2463]], "relaxed_in": "r²SCAN+U (U = 2.5 eV on Fe)", "starting_structure": "a calculated one from the Alexandria database"}, "ground_state": {"method": "r²SCAN+U", "program": "dft", "energy_above_hull_meV_per_atom": 0, "magnetic_order": "ferromagnetic", "kind_of_order_is_decided_in_this_method": false}, "notes_on_the_results": {"notes": ["Every transition is moved up by 1.12 eV, which makes the least direct gap 4.18 eV, as in HSE06. The band gap in HSE06 is 4.02 eV, and without a phonon or the flip of a spin nothing is absorbed between the two.", "The transition across r²SCAN+U's least direct gap, at the zone-boundary point k = (0, 0.5, 0), is weak: its Kane energy 2|p|²/m is 0.03 eV, as a mean over polarisations. That is summed over the 2 transitions within about 0.03 eV of the lowest. No transition at that point up to 3.0 eV higher has a mean Kane energy of 1 eV. But absorption is strong just above that gap, so the transition across the least direct gap doesn't describe the edge.", "Some polarisation reaches 1 per μm at 4.18 eV, and at 4.43 eV all of them do, a spread of 0.25 eV. The first polarisation lies at 35° from c and the last at 55° from c, 20° apart. In between, the strongest absorption falls back to 1.2 per μm, at 4.36 eV.", "Up to 11 eV, the mean ε₂, smoothed by 0.1 eV, has peaks of 0.75 at 4.6 eV, 0.77 at 5.6 eV and 0.80 at 6.3 eV.", "The remaining notes are on the crystal's structure and ground state.", "The magnetic order is undecided, since the lowest states are too close to rank with confidence.", "The gap depends on the order: in r²SCAN+U and on the same k-points, another state, with opposed spins and no net moment, has a gap that is 0.05 eV wider."]}, "run_times": {"this_property": ["HSE06 single point with band energies (22 atoms, 32 k-points, bands at 3 k-points, spin-polarised): 88 s on 16 vCPUs (Intel Xeon).", "r²SCAN+U single point with independent-particle optics (22 atoms, 160 k-points, 151 bands, k·p interpolation between the k-points, spin-polarised): 4.7 min on 16 vCPUs (Intel Xeon).", "r²SCAN+U single point with independent-particle optics (22 atoms, 160 k-points, 1 k-point for the optics, 49 empty bands, spin-polarised): 2.7 min on 16 vCPUs (Intel Xeon).", "Together these used 2.4 vCPU-hours."]}}